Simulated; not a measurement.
{"formula": "BaSr2Sb2", "space_group": "P-3m1", "property": "Seebeck coefficient against doping and temperature", "of": {"carriers": "holes"}, "method": {"name": "Boltzmann equation at a constant relaxation time, on r²SCAN's bands with spin–orbit coupling and without rVV10", "program": "The DFT code and BoltzTraP2 26.3.1", "known_error": "In our only tests with gaps over 1 eV in r²SCAN, on three oxides and TiCoSb, whose gaps reach 2.2 eV, it fell short of all 14 measured coefficients, typically by a third. Our checks add no k-points between the lines that a note describes, so a value can occasionally be off by several times what they show, above all where many bands cross near an edge, as in a supercell."}, "notes": ["Each mass is that of one parabolic band with as many holes and the same conductivity or Seebeck coefficient.", "The values without an axis are for grains of all orientations side by side.", "While one sign of carrier conducts, the coefficient depends on how the relaxation time changes with energy, and not on its length. The second set of values has scattering in proportion to the density of states, which in doped crystals missed measurements by more, nearly always falling short, and sometimes had the wrong sign.", "Doping only moves the Fermi level in the static crystal's bands, which is crude at 10²¹ per cm³. Phonon drag and polarons are left out, and whether the crystal can be so doped or so heated isn't calculated.", "The remaining notes are on the crystal's structure and ground state.", "The gap in r²SCAN+rVV10 is typically 20 to 30% too narrow, by our tests."], "caution": "Some of these results are doubtful; see the notes after them.", "values": {"net_doping_per_cm3": [1e+18, 1e+19, 1e+20, 1e+21], "seebeck_coefficient_microvolt_per_K": {"300 K": [520, 325, 153, 85], "600 K": [658, 460, 272, 123], "900 K": [714, 527, 332, 152]}, "seebeck_coefficient_with_scattering_by_density_of_states_microvolt_per_K": {"300 K": [456, 260, 84, -17], "600 K": [562, 364, 173, 26], "900 K": [620, 435, 240, 67]}, "seebeck_coefficient_by_axis_microvolt_per_K": {"a": {"300 K": [569, 374, 205, 119], "600 K": [719, 522, 329, 154], "900 K": [751, 567, 370, 175]}, "c": {"300 K": [504, 308, 131, 40], "600 K": [616, 419, 229, 79], "900 K": [675, 486, 291, 114]}}, "conductivity_over_relaxation_time_1e18_per_ohm_m_s": {"300 K": [0.031, 0.31, 2.7, 15], "600 K": [0.019, 0.19, 1.8, 13], "900 K": [0.013, 0.13, 1.2, 9.9]}, "conductivity_over_relaxation_time_by_axis_1e18_per_ohm_m_s": {"a": {"300 K": [0.011, 0.12, 1.2, 13], "600 K": [0.012, 0.12, 1.2, 11], "900 K": [0.01, 0.099, 0.99, 9.1]}, "c": {"300 K": [0.071, 0.69, 5.6, 20], "600 K": [0.034, 0.34, 3.0, 15], "900 K": [0.019, 0.19, 1.8, 11]}}, "undoped_seebeck_coefficient_microvolt_per_K": {"600 K": -394, "900 K": -375}, "undoped_seebeck_coefficient_with_scattering_by_density_of_states_microvolt_per_K": {"600 K": -413, "900 K": -422}, "undoped_seebeck_coefficient_by_axis_microvolt_per_K": {"a": {"600 K": -640, "900 K": -428}, "c": {"600 K": -83, "900 K": -300}}, "undoped_conductivity_over_relaxation_time_1e18_per_ohm_m_s": {"600 K": 1.4e-05, "900 K": 0.0022}, "undoped_conductivity_over_relaxation_time_by_axis_1e18_per_ohm_m_s": {"a": {"600 K": 1.2e-05, "900 K": 0.0019}, "c": {"600 K": 1.9e-05, "900 K": 0.0028}}, "undoped_carriers_of_each_sign_per_cm3": {"600 K": 260000000000000.0, "900 K": 5.1e+16}, "fermi_level_below_the_valence_band_top_eV": {"300 K": [-0.09, -0.03, 0.04, 0.16], "600 K": [-0.27, -0.15, -0.02, 0.13], "900 K": [-0.47, -0.29, -0.11, 0.09]}, "conductivity_mass_in_electron_masses": {"300 K": [0.9, 0.92, 1.1, 1.9], "600 K": [1.5, 1.5, 1.6, 2.3], "900 K": [2.2, 2.2, 2.3, 2.9]}, "seebeck_mass_in_electron_masses": {"300 K": [1.2, 1.2, 1.4, 3.0], "600 K": [1.8, 1.8, 1.9, 2.3], "900 K": [2.0, 2.0, 2.0, 2.1]}, "highest_power_factor_over_relaxation_time_1e10_W_per_m_K2_s": {"300 K": 11, "600 K": 20, "900 K": 24}, "doping_at_that_power_factor_per_cm3": {"300 K": 1e+21, "600 K": 7e+20, "900 K": 7e+20}, "seebeck_coefficient_at_that_power_factor_microvolt_per_K": {"300 K": 85, "600 K": 148, "900 K": 180}, "with_a_coefficient_of_at_least_100_microvolt_per_K": {"highest_power_factor_over_relaxation_time_1e10_W_per_m_K2_s": {"300 K": 7.9}, "doping_at_that_power_factor_per_cm3": {"300 K": 4e+20}, "seebeck_coefficient_at_that_power_factor_microvolt_per_K": {"300 K": 100}}, "gap_of_these_bands_eV": 1.37}, "structure": {"cell": {"a": 5.442, "c": 8.193}, "sites": [["Ba", "1a", 0, 0, 0], ["Sr", "2d", "1/3", "2/3", 0.3484], ["Sb", "2d", "1/3", "2/3", 0.765]], "relaxed_in": "r²SCAN+rVV10", "starting_structure": "a calculated one, made by putting other elements into a structure from the Materials Project or the Crystallography Open Database and relaxing it with the learned potential PET-OMat"}, "ground_state": {"method": "r²SCAN+rVV10", "program": "dft", "energy_above_hull_meV_per_atom": 7, "magnetic_order": "none"}, "notes_on_the_results": {"notes": ["The undoped crystal's own electrons and holes change the coefficient by 10 μV/K or more up to 10¹⁸ per cm³ at 900 K, and the second set's often at heavier doping and lower temperature too. Those values hang on the gap, and on giving electrons and holes the same relaxation time. r²SCAN usually makes a gap too narrow. HSE06 gives these bands a gap of 1.58 eV.", "The bands have a gap of 1.37 eV, against a gap of 1.43 eV without spin–orbit coupling.", "Within 0.3 eV of their top, the valence bands have maxima at Γ (one valley) and at A (one valley, 0.25 eV lower). Valleys with a barrier of under 15 meV between them count as one. Where two bands cross, the interpolation can make the crossing look like a valley.", "The sums count the calculated bands' states within 1.2 eV of the band edges, with BoltzTraP2's limit on the Fermi function's argument (fd._FD_XMAX) set to 60. For the second set, our script finds the mean squared velocity at each energy in bins of 0.005 meV, on up to eight randomly shifted k-meshes.", "BoltzTraP2 interpolated the bands from 414 k-points that symmetry leaves distinct, and misses further points near the edges by about 1 meV. The crystal's lattice planes lie up to 8.2 Å apart, so each k-point near a band edge was put on a line of 20 across the zone, at right angles to those planes. As a check, the sums were repeated with lines of half as many, and with a Fourier series that is smoother from one line to the next, each time with other random shifts. That changes the given tables of Seebeck coefficients and conductivities by 1% or less, with a coefficient's size taken as at least 86 μV/K and at most 500.", "The undoped values hang on the gap, and the coefficient above all on the assumption that electrons and holes have the same relaxation time. At 600 and 900 K they hold only for a perfect crystal, since a real one's defects can outnumber so few carriers. At 300 K so few carriers cross the gap that they aren't given.", "The highest power factor is sought among the dopings of 10¹⁷ to 10²¹ per cm³ that give the coefficient the carriers' own sign, and leave the Fermi level within 0.5 eV of the gap. At 300 K it is still rising at one of those limits. At 300 K its coefficient is under 100 μV/K in size, so the carriers' own conduction of heat would leave a poor thermoelectric."]}, "run_times": {"this_property": ["r²SCAN single point, 2 runs (5 atoms): 6 s (75 k-points) and 12 s (240 k-points) on 4 vCPUs (AMD EPYC).", "r²SCAN single point with band energies, 2 runs (5 atoms, 75 k-points): 7 s (bands at 9 k-points) and 11 s (bands at 38 k-points) on 4 vCPUs (AMD EPYC).", "r²SCAN+SOC single point with band energies, 2 runs (5 atoms, 75 k-points): 9 s (bands at 31 k-points) and 15 s (bands at 96 k-points) on 16 vCPUs (AMD EPYC).", "r²SCAN+SOC single point with band energies (5 atoms, 75 k-points, bands at 12 k-points): 16 s on 4 vCPUs (AMD EPYC).", "r²SCAN+SOC single point with band energies, 2 runs (5 atoms, 75 k-points): 1.9 min (bands at 161 k-points) and 2.2 min (bands at 160 k-points) on 4 vCPUs (Intel Xeon).", "BoltzTraP2, band interpolation and Boltzmann transport, 3 runs (5 atoms, 8 bands): from 12 s to 19 s (both of those: 414 irreducible k-points) on 4 vCPUs (AMD EPYC), summing to 48 s.", "BoltzTraP2, band interpolation and search for valleys (5 atoms, 8 bands, 99 irreducible k-points): 2 s on 4 vCPUs (AMD EPYC).", "Together these used 30 vCPU-minutes."]}}